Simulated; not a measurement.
{"formula": "MgZnCoF6", "space_group": "P-31c", "property": "refractive index and optical absorption", "method": {"name": "r²SCAN+U by independent particles, moved to HSE06's gap, without excitons, local fields, phonons or spin–orbit coupling", "program": "dft", "known_error": "We have no test on magnets, and in our tests on 54 other crystals with direct gaps over 1.2 eV, it missed the refractive index measured below the gap by 3% on average."}, "notes": ["In a magnet one shift for all transitions is crude, and those within an ion's own shell, which colour many such crystals, are missing.", "The onsets share the error of HSE06's gap. In our tests on 44 magnetic insulators of 3d metals, HSE06 missed the measured gap, mostly an edge of absorption, by 0.7 eV on average, and was usually too wide.", "The remaining notes are on the crystal's structure and ground state.", "In our tests on five chlorides and bromides, the gap in r²SCAN with a U was up to 1.5 eV too narrow. We have tested no fluoride, whose gap may be several eV too narrow.", "r²SCAN+U can choose the wrong magnetic order, or give one to a crystal that really has none."], "caution": "The crystal's structure or ground state is in some doubt; see the notes after the results.", "structure": {"cell": {"a": 5.124, "c": 8.819}, "sites": [["Mg", "2b", 0, 0, 0], ["Zn", "2c", "1/3", "2/3", 0.25], ["Co", "2d", "2/3", "1/3", 0.25], ["F", "12i", -0.0023, 0.3256, 0.6274]], "relaxed_in": "r²SCAN+U (U = 2.3 eV on Co)", "starting_structure": "a calculated one from the Alexandria database"}, "values": {"refractive_index_at_long_wavelengths": 1.49, "electronic_permittivity": 2.21, "refractive_index_at_589_nm": 1.5, "refractive_index_at_589_nm_by_polarisation": {"across c": 1.51, "along c": 1.48}, "birefringence_at_long_wavelengths": 0.028, "birefringence_at_589_nm": 0.029, "abbe_number": 86, "onset_of_direct_absorption_at_1_per_μm_eV": 6.87, "onset_above_band_gap_eV": 1.61, "onset_of_direct_absorption_at_10_per_μm_eV": 8.01, "direct_absorption_at_589_nm_per_μm": 0, "efficiency_of_an_ideal_solar_cell_0.5_μm_thick_by_direct_absorption_percent": 0.0}, "ground_state": {"method": "r²SCAN+U", "program": "dft", "energy_above_hull_meV_per_atom": 34, "magnetic_order": "ferromagnetic", "kind_of_order_is_decided_in_this_method": false}, "notes_on_the_results": {"notes": ["Every transition is moved up by 1.15 eV, which makes the least direct gap 5.26 eV, as in HSE06. That is also its band gap.", "The transition across r²SCAN+U's least direct gap, at Γ, is forbidden or nearly so: its Kane energy 2|p|²/m is under 0.01 eV. The first transition at that point whose mean Kane energy is 1 eV or more lies 2.45 eV higher.", "Direct absorption that is under 1 per μm, but can still matter in a thick piece, begins at the least direct gap of 5.26 eV.", "The polarisations' onsets lie close together: their spread, from where one reaches 1 per μm to where all do, is 0.04 eV.", "Up to 12 eV, the mean ε₂, smoothed, has peaks of 0.63 at 8.1 eV and 1.8 at 10.1 eV.", "The remaining notes are on the crystal's structure and ground state.", "The magnetic order is undecided, since the lowest states are too close to rank with confidence."]}, "run_times": {"this_property": ["HSE06 single point with band energies (18 atoms, 48 k-points, bands at 2 k-points, spin-polarised): 43 s on 16 vCPUs (AMD EPYC).", "r²SCAN+U single point with independent-particle optics, 2 runs (18 atoms, 320 k-points, spin-polarised): 32 s (1 k-point for the optics, 39 empty bands) and 6.4 min (57 empty bands) on 16 vCPUs (AMD EPYC).", "Together these used 2.0 vCPU-hours."]}}